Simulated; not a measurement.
{"formula": "BaTe3O7", "space_group": "P2_1/c", "property": "lattice thermal conductivity", "of": {"temperature_K": 300}, "method": {"name": "the phonons' Boltzmann equation with three-phonon, four-phonon and isotope scattering, and wave-like tunnelling between branches, on forces from r²SCAN", "program": "The DFT code, phono3py 4.13 and FourPhonon 1.3, with our own scripts for the force constants", "known_error": "In our test of r²SCAN near 300 K on 44 crystals that are bonded in three dimensions, it lay typically 13% above single crystals' measured values and 50% above polycrystals', and one in ten was off by a factor of 2."}, "notes": ["The conductivity is a mean over directions, for the perfect lattice as it is at 0 K, whether or not that survives to this temperature.", "The force constants were fitted to the forces in 70 randomly displaced supercells, with Born charges found by perturbation theory with r²SCAN.", "The strongest bonds set the cubic forces' share, which says little of a loosely held atom.", "The carriers' medians are weighted by the heat that each mode carries, and that of the free path needn't be the product of the other two. These medians follow whichever modes still carry the heat, so more scattering can raise them.", "Branches are counted from the lowest at each wavevector.", "The phonons' mesh has 105 wavevectors, and a listed mode's share of the heat is that of all its equivalent wavevectors together. The modes nearest Γ also stand for the longer waves that the mesh misses, so their shares, and those of the lowest frequencies, depend on the mesh.", "Tunnelling between branches is in the conductivity, and is left out of the shares of the heat and of the medians.", "An element's sites are numbered in the order in which the structure lists them.", "Wavevectors q are in the reciprocal axes of the conventional cell.", "The values leave out spin–orbit coupling.", "The remaining notes are on the crystal's structure and ground state.", "The gap in r²SCAN is typically 20 to 30% too narrow, by our tests."], "values": {"conductivity_W_per_m_K": 1.0, "conductivity_by_axis_W_per_m_K": {"a": 1.1, "b": 0.96, "c": 1.2}, "principal_conductivities_W_per_m_K": [0.91, 0.96, 1.3], "isotopically_pure_conductivity_W_per_m_K": 1.0, "conductivity_in_100_nm_grains_W_per_m_K": 0.95, "conductivity_by_axis_within_one_100_nm_grain_W_per_m_K": {"a": 1.0, "b": 0.88, "c": 1.1}, "frequency_below_which_heat_is_carried_in_100_nm_grains_cm-1": {"50%": 37, "90%": 284}, "percent_of_heat_by_the_lowest_three_branches_in_100_nm_grains": 50, "lattice_thermal_diffusivity_mm2_per_s": 0.52, "isochoric_heat_capacity_MJ_per_m3_K": 1.99, "heat_carriers": {"median_free_path_nm": 11, "median_speed_km_per_s": 1.6, "median_lifetime_ps": 5.7, "percent_of_heat_capacity_that_carries_half_the_heat": 0.72}, "frequency_below_which_heat_is_carried_cm-1": {"50%": 33, "90%": 254}, "percent_of_heat_by_frequency_cm-1": {"0 to 50": 69, "50 to 100": 11, "100 to 150": 4, "150 to 200": 4, "200 to 250": 2, "250 to 300": 3, "300 to 350": 2, "over 350": 5}, "percent_of_heat_by_branch": {"1": 17, "2": 23, "3": 17, "4": 5, "5": 5, "6": 2, "7 to 132": 32}, "modes_that_carry_the_most_heat": [{"branch": 3, "at": "q = (1/5, 0, 0)", "equivalent_wavevectors": 2, "frequency_cm-1": 25, "speed_km_per_s": 3.3, "lifetime_ps": 15, "percent_of_heat": 4.5}, {"branch": 3, "at": "q = (1/5, 0, −1/3)", "equivalent_wavevectors": 2, "frequency_cm-1": 29, "speed_km_per_s": 3.5, "lifetime_ps": 8.7, "percent_of_heat": 3.2}, {"branch": 2, "at": "q = (1/5, 0, −1/3)", "equivalent_wavevectors": 2, "frequency_cm-1": 15, "speed_km_per_s": 1.8, "lifetime_ps": 32, "percent_of_heat": 3.2}, {"branch": 3, "at": "q = (0, 1/7, 0)", "equivalent_wavevectors": 2, "frequency_cm-1": 32, "speed_km_per_s": 2.9, "lifetime_ps": 9.3, "percent_of_heat": 3.1}, {"branch": 2, "at": "q = (1/5, 0, 0)", "equivalent_wavevectors": 2, "frequency_cm-1": 16, "speed_km_per_s": 2.1, "lifetime_ps": 22, "percent_of_heat": 2.6}, {"branch": 2, "at": "q = (0, 1/7, 0)", "equivalent_wavevectors": 2, "frequency_cm-1": 17, "speed_km_per_s": 1.8, "lifetime_ps": 20, "percent_of_heat": 2.6}, {"branch": 1, "at": "q = (1/5, 1/7, 0)", "equivalent_wavevectors": 4, "frequency_cm-1": 22, "speed_km_per_s": 1.8, "lifetime_ps": 13, "percent_of_heat": 2.5}, {"branch": 2, "at": "q = (1/5, 1/7, 0)", "equivalent_wavevectors": 4, "frequency_cm-1": 24, "speed_km_per_s": 1.9, "lifetime_ps": 12, "percent_of_heat": 2.4}], "heat_capacity_weighted_anharmonic_linewidth_percent_of_frequency": 3.9, "cubic_forces_at_classical_thermal_displacements_percent_of_harmonic": 15, "four_phonon_percent_of_heat_carrying_phonons_scattering": 9, "tunnelling_percent_of_conductivity": 41}, "structure": {"cell": {"a": 10.303, "b": 5.29, "c": 15.704, "beta": 121.15}, "sites": [["Ba", "4e", 0.0803, 0.2404, 0.3949], ["Te", "4e", 0.2356, 0.2281, 0.2079], ["Te", "4e", 0.3129, 0.7399, 0.1066], ["Te", "4e", 0.4235, 0.6952, 0.9074], ["O", "4e", 0.063, 0.2145, 0.7118], ["O", "4e", 0.1585, 0.5236, 0.0961], ["O", "4e", 0.1585, 0.0285, 0.0886], ["O", "4e", 0.2441, 0.7293, 0.4725], ["O", "4e", 0.2569, 0.6279, 0.7692], ["O", "4e", 0.3959, 0.1456, 0.4343], ["O", "4e", 0.4198, 0.1156, 0.6202]], "relaxed_in": "r²SCAN", "starting_structure": "a measured one from the Crystallography Open Database"}, "ground_state": {"method": "r²SCAN", "program": "dft", "energy_above_hull_meV_per_atom": 0, "magnetic_order": "none"}, "notes_on_the_results": {"notes": ["The direction of the lowest principal value lies 22° from the normal to b and c.", "The conductivity would be 7% higher without four-phonon scattering, and unchanged in the relaxation-time approximation.", "Our own correction for the longest sound waves, which phono3py's mesh samples poorly, gives 10% of the conductivity.", "The grains' walls are taken to scatter every phonon. The conductivity in grains includes 0.43 W/(m K) of tunnelling, which was calculated again with the walls' scattering added to the modes' widths. The values by axis within one grain include tunnelling.", "Tunnelling isn't calculated again for the mean values without four-phonon scattering and with one isotope of each element, but is held at 0.43 W/(m K).", "By the fitted force constants, the lowest optical mode at Γ is 37 cm⁻¹, moving the atoms mostly along a, with 58% of its kinetic energy on Te (25% on Te1 and 22% on Te2), 23% on Ba and 20% on O; and the lowest mode of the waves that double the cell, at q = (0, 0, 1/2), is 22 cm⁻¹, with 60% of its kinetic energy on Te (21% on Te2 and 20% on Te1), 23% on Ba and 17% on O. Under 40 cm⁻¹ the fit can be off by tens of cm⁻¹, and can hide a weak instability. A mode can be low because its atoms are heavy, so these shares needn't show which atom is held most loosely.", "A separate calculation of its harmonic spectrum, by frozen waves, found no imaginary mode at its own wavevectors."]}, "run_times": {"this_property": ["Drawing of randomly displaced supercells: 9 s on 4 vCPUs (AMD EPYC).", "r²SCAN single point, 9 runs: from 10 s (132 atoms, 2 k-points) to 62 s (220 atoms, 3 k-points) on 16 vCPUs, summing to 5.0 min.", "r²SCAN single point, 64 runs: from 24 s (132 atoms, 2 k-points) to 7.5 min (176 atoms, 2 k-points) on 4 vCPUs, summing to 2.3 h.", "r²SCAN single point (132 atoms, 2×2×2 k-mesh): 4 s on one H100 GPU.", "r²SCAN DFPT permittivity and Born charges with their ground state (44 atoms, 16 k-points, further k-points of its own for the field's response): 48 s on 16 vCPUs (AMD EPYC).", "phono3py and FourPhonon, phonon Boltzmann transport with three-phonon scattering and randomly sampled four-phonon processes, after a fit of force constants to given forces (44 atoms, 105 three-phonon q-points): 24 min on 16 vCPUs (AMD EPYC).", "Together these used 17 vCPU-hours and 4 s of an H100."]}}